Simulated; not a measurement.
{"formula": "Sr2ZnZrS5", "space_group": "Cmc2_1", "property": "Seebeck coefficient against doping and temperature", "of": {"carriers": "electrons"}, "method": {"name": "Boltzmann equation at a constant relaxation time, on r²SCAN's bands with spin–orbit coupling", "program": "The DFT code and BoltzTraP2 26.3.1", "known_error": "In our only tests with gaps over 1 eV in r²SCAN, on three oxides and TiCoSb, whose gaps reach 2.2 eV, it fell short of all 14 measured coefficients, typically by a third. Our checks add no k-points between the lines that a note describes, so a value can occasionally be off by several times what they show, above all where many bands cross near an edge, as in a supercell."}, "notes": ["Each mass is that of one parabolic band with as many electrons and the same conductivity or Seebeck coefficient.", "While one sign of carrier conducts, the coefficient depends on how the relaxation time changes with energy, and not on its length. The second set of values has scattering in proportion to the density of states, which in doped crystals missed measurements by more, nearly always falling short, and sometimes had the wrong sign.", "The highest power factor is sought among the dopings of 10¹⁷ to 10²¹ per cm³ that give the coefficient the carriers' own sign, and leave the Fermi level within 0.5 eV of the gap.", "Doping only moves the Fermi level in the static crystal's bands, which is crude at 10²¹ per cm³. Phonon drag and polarons are left out, and whether the crystal can be so doped or so heated isn't calculated.", "The remaining notes are on the crystal's structure and ground state.", "The gap in r²SCAN is typically 20 to 30% too narrow, by our tests."], "caution": "Some of these results are doubtful; see the notes after them.", "structure": {"cell": {"a": 3.896, "b": 17.251, "c": 12.275}, "sites": [["Sr", "4a", 0, 0.1079, 0], ["Sr", "4a", 0, 0.1251, 0.371], ["Zn", "4a", 0, 0.4451, 0.237], ["Zr", "4a", 0, 0.2106, 0.6656], ["S", "4a", 0, 0.0595, 0.6343], ["S", "4a", 0, 0.2851, 0.0246], ["S", "4a", 0, 0.3045, 0.3075], ["S", "4a", 0, 0.3546, 0.6798], ["S", "4a", 0, 0.4999, 0.4029]], "relaxed_in": "r²SCAN", "starting_structure": "a calculated one from the Alexandria database"}, "values": {"net_doping_per_cm3": [1e+18, 1e+19, 1e+20, 1e+21], "seebeck_coefficient_microvolt_per_K": {"300 K": [-514, -318, -135, -21], "600 K": [-589, -391, -197, -41], "900 K": [-622, -430, -234, -60]}, "seebeck_coefficient_with_scattering_by_density_of_states_microvolt_per_K": {"300 K": [-466, -273, -114, 2], "600 K": [-559, -362, -174, -20], "900 K": [-598, -403, -209, -42]}, "seebeck_coefficient_by_axis_microvolt_per_K": {"a": {"300 K": [-517, -320, -137, -25], "600 K": [-592, -394, -199, -48], "900 K": [-628, -434, -238, -67]}, "b": {"300 K": [-434, -236, -44, -10], "600 K": [-494, -295, -96, 0], "900 K": [-389, -331, -133, 1]}, "c": {"300 K": [-511, -315, -133, 8], "600 K": [-583, -385, -189, 5], "900 K": [-600, -414, -216, -5]}}, "conductivity_over_relaxation_time_1e18_per_ohm_m_s": {"300 K": [0.045, 0.45, 4.3, 31], "600 K": [0.041, 0.41, 4.0, 30], "900 K": [0.039, 0.38, 3.7, 29]}, "conductivity_over_relaxation_time_by_axis_1e18_per_ohm_m_s": {"a": {"300 K": [0.11, 1.1, 10, 80], "600 K": [0.1, 1.0, 9.8, 78], "900 K": [0.096, 0.94, 9.3, 75]}, "b": {"300 K": [0.0026, 0.025, 0.13, 0.082], "600 K": [0.0012, 0.012, 0.078, 0.089], "900 K": [0.00078, 0.0069, 0.053, 0.093]}, "c": {"300 K": [0.025, 0.25, 2.4, 12], "600 K": [0.023, 0.23, 2.2, 11], "900 K": [0.02, 0.2, 1.9, 10]}}, "undoped_seebeck_coefficient_microvolt_per_K": {"600 K": -393, "900 K": -330}, "undoped_seebeck_coefficient_with_scattering_by_density_of_states_microvolt_per_K": {"600 K": -565, "900 K": -523}, "undoped_seebeck_coefficient_by_axis_microvolt_per_K": {"a": {"600 K": -704, "900 K": -501}, "b": {"600 K": 1004, "900 K": 748}, "c": {"600 K": null, "900 K": null}}, "undoped_conductivity_over_relaxation_time_1e18_per_ohm_m_s": {"600 K": 5.6e-05, "900 K": 0.005}, "undoped_conductivity_over_relaxation_time_by_axis_1e18_per_ohm_m_s": {"a": {"600 K": 0.00011, "900 K": 0.011}, "b": {"600 K": 1.2e-05, "900 K": 0.0008}, "c": {"600 K": 4.3e-05, "900 K": 0.0034}}, "undoped_carriers_of_each_sign_per_cm3": {"600 K": 910000000000000.0, "900 K": 9.3e+16}, "fermi_level_above_the_conduction_band_bottom_eV": {"300 K": [-0.09, -0.03, 0.06, 0.33], "600 K": [-0.23, -0.11, 0.02, 0.32], "900 K": [-0.39, -0.21, -0.02, 0.31]}, "conductivity_mass_in_electron_masses": {"300 K": [0.63, 0.63, 0.66, 0.91], "600 K": [0.68, 0.68, 0.7, 0.94], "900 K": [0.73, 0.73, 0.75, 0.99]}, "seebeck_mass_in_electron_masses": {"300 K": [1.2, 1.2, 1.1, 0.69], "600 K": [1.1, 1.0, 1.0, 0.7], "900 K": [0.95, 0.95, 0.92, 0.67]}, "highest_power_factor_over_relaxation_time_1e10_W_per_m_K2_s": {"300 K": 7.9, "600 K": 16, "900 K": 23}, "doping_at_that_power_factor_per_cm3": {"300 K": 8e+19, "600 K": 1e+20, "900 K": 2e+20}, "seebeck_coefficient_at_that_power_factor_microvolt_per_K": {"300 K": -155, "600 K": -169, "900 K": -173}, "gap_of_these_bands_eV": 1.2}, "ground_state": {"method": "r²SCAN", "program": "dft", "energy_above_hull_meV_per_atom": 20, "magnetic_order": "none"}, "notes_on_the_results": {"notes": ["The bands have a gap of 1.20 eV, against a gap of 1.21 eV without spin–orbit coupling.", "The sums count the calculated bands' states within 1.2 eV of the band edges, with BoltzTraP2's limit on the Fermi function's argument (fd._FD_XMAX) set to 60. For the second set, our script finds the mean squared velocity at each energy in bins of 0.005 meV, on up to eight randomly shifted k-meshes.", "BoltzTraP2 interpolated the bands from 252 k-points that symmetry leaves distinct, and misses further points near the edges by about 1 meV. The crystal's lattice planes lie up to 12.3 Å apart, so each k-point near a band edge was put on a line of 12 across the zone, at right angles to those planes. As a check, the sums were repeated with lines of half as many, and with a Fourier series that is smoother from one line to the next, each time with other random shifts. That changes the given tables of Seebeck coefficients and conductivities by 4% or less, with a coefficient's size taken as at least 86 μV/K and at most 500. Any that it changes by over 5%, or doesn't give, is null, as is an axis's coefficient wherever its conductivity is. So is any mass or power factor that rests on one, or itself changes by over 10%, or whose best doping isn't settled.", "The undoped values hang on the gap, and the coefficient above all on the assumption that electrons and holes have the same relaxation time. At 600 and 900 K they hold only for a perfect crystal, since a real one's defects can outnumber so few carriers. At 300 K so few carriers cross the gap that they aren't given.", "The values without an axis are for grains of all orientations side by side. It can conduct under 5% as well along b as it does at best, so the coefficient there is of little use, and a few carriers of the other sign can set it."]}, "run_times": {"this_property": ["r²SCAN+SOC single point with band energies, 3 runs (18 atoms, 24 k-points): from 43 s (bands at 70 k-points) to 2.7 min (bands at 80 k-points) on 16 vCPUs, summing to 5.1 min.", "r²SCAN+SOC single point with band energies (18 atoms, 24 k-points, bands at 112 k-points): 4.4 min on 16 vCPUs (Intel Xeon).", "BoltzTraP2, band interpolation and Boltzmann transport, 3 runs (18 atoms, 26 bands): from 24 s (252 irreducible k-points) to 33 s (195 irreducible k-points) on 4 vCPUs (AMD EPYC), summing to 90 s.", "Together these used 2.6 vCPU-hours."]}}